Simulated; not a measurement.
{"formula": "Rb5KH6", "space_group": "C2/m", "property": "spin–orbit splittings at the band edges", "method": {"name": "r²SCAN with spin–orbit coupling", "program": "dft", "known_error": "In our tests on 11 semiconductors with no atom heavier than tellurium, r²SCAN's split-off energies were typically 5% under the measured ones (in Carrier and Wei, arXiv:cond-mat/0403409), while its gaps are usually too narrow, and its spin splittings have had only one test against measurement (Sakano et al., arXiv:1205.3005)."}, "notes": ["The bands, and so the gap, were made self-consistent with spin–orbit coupling, with no atom moved.", "The crystal has an inversion, which with time reversal keeps every level twofold, so no band's spins are split.", "Coordinates of k are in the reciprocal axes of the conventional cell.", "The remaining notes are on the crystal's structure and ground state.", "The gap in r²SCAN+rVV10 is typically 20 to 30% too narrow, by our tests."], "structure": {"cell": {"a": 7.22, "b": 12.505, "c": 7.216, "beta": 109.48}, "sites": [["Rb", "2a", 0, 0, 0], ["Rb", "4g", 0, 0.3335, 0], ["Rb", "4h", 0, 0.1668, 0.5], ["K", "2d", 0, 0.5, 0.5], ["H", "4i", 0.2571, 0, 0.7442], ["H", "8j", 0.2444, 0.3377, 0.7461]], "relaxed_in": "r²SCAN+rVV10", "starting_structure": "a calculated one from the Alexandria database"}, "values": {"r²SCAN_gap_without_the_coupling_eV": 3.37, "r²SCAN_gap_with_the_coupling_eV": 3.37, "valence_top_at": "zone-boundary point k = (0, 1, 0)", "conduction_bottom_at": "Γ", "valence_spin_splitting_meV": 0, "valence_spin_splitting_coefficient_α_eV_Å": 0, "conduction_spin_splitting_meV": 0, "conduction_spin_splitting_coefficient_α_eV_Å": 0}, "ground_state": {"method": "r²SCAN+rVV10", "program": "dft", "energy_above_hull_meV_per_atom": 3, "magnetic_order": "none"}, "notes_on_the_results": {"notes": ["Without the coupling, neither edge is a threefold level that lies clear of the other bands, so no split-off energy is given."]}, "run_times": {"this_property": ["r²SCAN single point, 2 runs (12 atoms): 8 s (36 k-points) and 12 s (5×5×5 k-mesh) on 4 vCPUs (Intel Xeon).", "r²SCAN single point with band energies (12 atoms, 36 k-points, bands at 83 k-points): 12 s on 16 vCPUs (Intel Xeon).", "r²SCAN single point with band energies (12 atoms, 36 k-points, bands at 33 k-points): 9 s on 4 vCPUs (Intel Xeon).", "r²SCAN+SOC single point with band energies (12 atoms, 36 k-points, with a search for the band edges over many further k-points): 6 s on 16 vCPUs (AMD EPYC).", "Together these used 6.7 vCPU-minutes."]}}